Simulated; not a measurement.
{"formula": "HgZnS2", "space_group": "P-4m2", "property": "point defect", "of": {"defect": "Li on Zn's site"}, "method": {"name": "HSE06 supercell at one k-point, with the atoms held where r²SCAN left them after a search in PBEsol, and corrected for its size", "program": "VASP 6.6.1, with our DFT code for the band gap and the permittivities, and pydefect 0.10.1 for the correction"}, "notes": ["Charges from +1 to −1 were calculated, in a supercell of 48 atoms whose images lie 10.6 Å apart. There, at one mean-value k-point, away from Γ, VASP relaxed nine defect structures with PBEsol, and then, with r²SCAN, the best at each charge that the defect held. A relaxation stops, often at its first step in the second functional, once it is predicted to gain under 4 meV more in the first or 8 meV in the second, and that gain is counted. One that runs out of steps may have up to 50 meV left. The size correction (after Kumagai and Oba) uses a static permittivity of 11.9 to 17.4 by axis.", "This Li has no valence electron left to give once the defect's charge is −1, so at +1 the further holes are on the host's atoms. Only the nearest neighbours are listed, so longer bonds may be left out."], "caution": "The crystal's structure or ground state is in some doubt; see the notes after the results.", "values": {"host_band_gap_eV": 1.54, "stable_charges": [1, -1], "transition_levels": [{"charges": "+1/-1", "above_valence_band_eV": 0.18, "below_conduction_band_eV": 1.36}]}, "structure": {"cell": {"a": 3.963, "c": 5.744}, "sites": [["Hg", "1a", 0, 0, 0], ["Zn", "1c", 0.5, 0.5, 0.5], ["S", "2g", 0, 0.5, 0.28]], "relaxed_in": "r²SCAN", "starting_structure": "a calculated one from the Open Quantum Materials Database"}, "ground_state": {"method": "r²SCAN", "program": "our DFT code", "energy_above_hull_meV_per_atom": 34, "magnetic_order": "none"}, "notes_on_the_results": {"notes": ["VASP then ran HSE06 on three of the defect's structures and on the perfect cell, with the atoms held. Those are the states that were stable in r²SCAN or might become so, and the hybrid hasn't tested any other charge. The valence-band top is the perfect cell's highest level, moved by r²SCAN's step from its k-point to the true top, and the gap of 1.5 eV is HSE06's by our DFT code. These values leave out spin–orbit coupling, which narrows the ground state's gap by 0.02 eV.", "As the Fermi level rises through the gap, the defect's charge goes from +1 to −1. (+1/−1) lies 0.18 eV above the valence-band top and 1.36 eV below the conduction-band bottom. It takes more than one electron at once (negative U), and there the charge 0 lies 0.15 eV higher by a hydrogen-like estimate.", "Counting from the valence-band top, the study from r²SCAN's energies, in the same gap, has (+1/−1) at 0.08 eV.", "At a charge of −1, it has 4 S at 2.41 Å, where Zn had 4 S at 2.35 Å. At a charge of +1, it has 4 S at 2.28 to 2.38 Å, where Zn had 4 S at 2.35 Å, and lies 0.5 Å off the site, and 2 S atoms have moved 0.9 Å off their sites, and two S have formed a bond of 2.11 Å.", "The remaining notes are on the crystal's structure and ground state.", "Learned potentials relaxed some other structures of this formula and put them higher, and DFT didn't calculate them, so one may still be lower.", "Without spin–orbit coupling, a narrow gap in r²SCAN of a compound of Sb, Te, Hg or Tl can be too wide as well as too narrow."], "on_the_method": {"known_error": "Only two deep acceptors' levels were checked, which were 0.06 and 0.13 eV deeper than measured."}}, "run_times": {"this_property": ["Our DFT code, r²SCAN single point (4 atoms, 96 k-points): 6 s on 4 vCPUs (AMD EPYC).", "Our DFT code, HSE06 single point with band energies (4 atoms, 245 k-points, bands at 2 k-points): 23 s on 16 vCPUs (AMD EPYC).", "Our DFT code, r²SCAN single point with band energies (4 atoms, 216 k-points, bands at 4 k-points): 6 s on 4 vCPUs (AMD EPYC).", "Our DFT code, r²SCAN DFPT Γ-point phonons, permittivity and Born charges with their ground state (4 atoms, 256 k-points, 864-point k-mesh for the density and further k-points of its own for the field's response): 69 s on 4 vCPUs (AMD EPYC).", "pydefect, finite-size charge corrections, 11 runs: 2 to 3 s each on 4 vCPUs, summing to 24 s.", "Its runs, timed or not, include those on the perfect crystal, and the semilocal search for the defect's structures."]}}